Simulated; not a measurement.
{"formula": "AgHg2InBr4", "space_group": "P1", "property": "refractive index and optical absorption", "method": {"name": "r²SCAN+rVV10 by independent particles, moved to HSE06's gap, without excitons, local fields, phonons or spin–orbit coupling", "program": "dft", "known_error": "In our tests on 54 crystals with direct gaps over 1.2 eV, it missed the refractive index measured below the gap by 3% on average, while Abbe numbers were about a quarter too high, and absorption near the edge was often only half the measured."}, "notes": ["Local fields would lower the index and the absorption most for light polarised perpendicular to its layers. In our tests on four layered semiconductors, that index less the one within the layers was 0.2 to 0.6 too high, so a large birefringence may be half the real one, and a small one many times too small or of the wrong sign. If p, d or f levels of Hg form a band edge, spin–orbit coupling mixes them, which can brighten a weak or forbidden transition, though not one that parity forbids, and can shrink the spread between polarisations.", "The onsets share the error of HSE06's gap. In our tests on 80 compounds of Cu or Ag, HSE06 missed the measured gap by 0.35 eV on average, and was usually too narrow.", "Coordinates of k are in the reciprocal axes of the conventional cell.", "The remaining notes are on the crystal's structure and ground state.", "r²SCAN+rVV10 puts Cu's and Ag's filled d levels too high, so such a compound's gap is typically 1 to 2 eV too narrow, and can close."], "caution": "Some of these results are doubtful; see the notes after them.", "structure": {"cell": {"a": 6.316, "b": 7.045, "c": 7.138, "alpha": 94.42, "beta": 116.46, "gamma": 112.22}, "sites": [["Ag", "1a", 0, 0, 0], ["Hg", "1a", 0.5011, 0.1594, 0.3756], ["Hg", "1a", 0.9115, 0.2591, 0.2334], ["In", "1a", 0.3511, 0.5715, -0.0848], ["Br", "1a", 0.2178, 0.1818, 0.7582], ["Br", "1a", 0.4517, 0.7853, 0.6691], ["Br", "1a", 0.7315, 0.7034, 0.299], ["Br", "1a", 0.9386, 0.5823, 0.8796]], "relaxed_in": "r²SCAN+rVV10", "starting_structure": "a calculated one from the Alexandria database"}, "values": {"refractive_index_at_long_wavelengths": 2.36, "electronic_permittivity": 5.58, "refractive_index_at_589_nm": 2.51, "refractive_index_at_589_nm_by_polarisation": {"at 49° from b": 2.34, "at 12° from c": 2.48, "at 27° from a": 2.74}, "birefringence_at_long_wavelengths": 0.421, "birefringence_at_589_nm": 0.404, "abbe_number": null, "onset_of_direct_absorption_at_1_per_μm_eV": 1.54, "onset_above_band_gap_eV": 0.04, "onset_of_direct_absorption_at_10_per_μm_eV": 2.23, "direct_absorption_at_589_nm_per_μm": 8.8, "efficiency_of_an_ideal_solar_cell_0.5_μm_thick_by_direct_absorption_percent": 30.2}, "ground_state": {"method": "r²SCAN+rVV10", "program": "dft", "energy_above_hull_meV_per_atom": 97, "magnetic_order": "none"}, "notes_on_the_results": {"notes": ["Every transition is moved up by 0.27 eV, which makes the least direct gap 1.51 eV, as in HSE06. That is also its band gap, to within 0.02 eV.", "The transition across r²SCAN+rVV10's least direct gap, at the zone-boundary point k = (0, 0, 0.5), is weak: its Kane energy 2|p|²/m is 0.66 eV, as a mean over polarisations. The first transition at that point whose mean Kane energy is 1 eV or more lies 1.75 eV higher.", "Some polarisation reaches 1 per μm at 1.51 eV, and at 3.12 eV all of them do, a spread of 1.60 eV. The first polarisation lies at 6° from a and the last at 53° from b, 85° apart.", "Up to 9 eV, the mean ε₂, smoothed by 0.1 eV, has peaks of 3.1 at 2.4 eV, 4.5 at 4.5 eV and 5.0 at 5.7 eV.", "Light of 589 nm lies above the direct gap, so the index there is the real part of a complex one, which we haven't tested and which can change fast with the wavelength. The mean index doesn't rise from 656 nm to 486, where it is 2.63 and 2.29, so it has no Abbe number.", "Sunlight (AM1.5G) offers 28.9 mA/cm² above the band gap of 1.50 eV, of which a film 500 nm thick on a mirror, with no reflection at its front, absorbs 27.3. With only the radiative loss of a perfect absorber with that gap, a film's efficiency would be 30.2%.", "Spin–orbit coupling, which is left out, narrows the least direct gap by 0.05 eV, and may move the onsets by as much.", "The remaining notes are on the crystal's structure and ground state.", "The crystal's relaxation moved far from the starting structure."]}, "run_times": {"this_property": ["HSE06 single point with band energies (8 atoms, 72 k-points, bands at 3 k-points): 44 s on 16 vCPUs (Intel Xeon).", "r²SCAN+rVV10 single point with independent-particle optics (8 atoms, 80 k-points, 95 bands, k·p interpolation between the k-points): 84 s on 4 vCPUs (Intel Xeon).", "r²SCAN+rVV10 single point with independent-particle optics (8 atoms, 80 k-points, 1 k-point for the optics, 14 empty bands): 42 s on 4 vCPUs (Intel Xeon).", "Together these used 20 vCPU-minutes."]}}